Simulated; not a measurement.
{"formula": "KWF6", "space_group": "P-1", "property": "a calculation that gave no result", "of": {"calculation": "magnetocrystalline anisotropy", "settings": {"functional": "r2SCAN", "self-consistent": false}}, "method": {"name": "magnetocrystalline anisotropy, for the crystal as relaxed in r²SCAN+U (U = 3 eV on W)", "program": "dft"}, "notes": ["The remaining notes are on the crystal's structure and ground state.", "The gap in r²SCAN+U may be too narrow, but a U on Mo or W can also open a gap in a crystal that is really a metal.", "The magnetic orders were compared without spin–orbit coupling, which is strong on W, and can change which is lowest.", "r²SCAN+U can choose the wrong magnetic order, or give one to a crystal that really has none.", "A U can give moments to a compound with one d electron that really has none, as it does the metal SrVO₃, and VO₂, whose ions really pair.", "With a U, an order of the d orbitals can distort a crystal far more than it really does."], "caution": "The crystal's structure or ground state is in some doubt; see the notes after the results.", "structure": {"cell": {"a": 4.81, "b": 5.018, "c": 5.05, "alpha": 96.47, "beta": 96.42, "gamma": 97.7}, "sites": [["K", "1a", 0, 0, 0], ["W", "1h", 0.5, 0.5, 0.5], ["F", "2i", 0.1818, 0.5832, 0.2843], ["F", "2i", 0.2905, 0.1803, 0.5839], ["F", "2i", 0.4384, 0.7204, 0.8169]], "relaxed_in": "r²SCAN+U (U = 3 eV on W)", "starting_structure": "a guess, made by putting other elements into another crystal's structure, and relaxing or resizing it with learned potentials"}, "ground_state": {"method": "r²SCAN+U", "program": "dft", "energy_above_hull_meV_per_atom": 0, "magnetic_order": "ferromagnetic", "kind_of_order_is_decided_in_this_method": false}, "notes_on_the_results": {"notes": ["The anisotropy is not settled, since second variation couldn't be solved, and self-consistent runs alone aren't made for an order of so low a symmetry. The finest k-mesh has 140 points, with a smearing of 0.05 eV.", "The remaining notes are on the crystal's structure and ground state.", "The crystal's relaxation began in space group R-3 with 8 atoms in the primitive cell, and didn't keep that symmetry.", "The magnetic order is undecided, since the lowest states are too close to rank with confidence.", "The gap depends on the order: in r²SCAN+U and on the same k-points, another state, with opposed spins and no net moment, has a gap that is 0.10 eV wider."]}, "run_times": {"this_calculation": ["r²SCAN single point with force-theorem magnetic anisotropy, stopped by an error (8 atoms, 90 k-points, spin-polarised): 21 s on 16 vCPUs (Intel Xeon).", "r²SCAN single point, 2 runs (8 atoms, spin-polarised): 46 s (90 k-points) and 58 s (140 k-points) on 4 vCPUs (Intel Xeon).", "pymatgen, Ewald sums of magnetic dipoles: 1 s on 4 vCPUs (AMD EPYC).", "Together these used 13 vCPU-minutes."]}}